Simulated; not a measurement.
{"formula": "ZrTiCuAu", "space_group": "P4mm", "property": "Mössbauer parameters", "of": {"nucleus": "197Au"}, "method": {"name": "r²SCAN", "program": "dft", "known_error": "Those of linear gold(I) were 11 to 38% too small, and those of square-planar gold(III) up to 1.9 mm/s off, most of all where the measured one is near zero. These runs use the DFT code's usual PAW data, as the ground state did."}, "notes": ["The hyperfine field rests on the calculated magnetic order, leaves out its orbital and dipolar parts, which can be as large, and isn't given as a value. It has hardly been tested at this nucleus, and may be several times off.", "Spin–orbit coupling is left out, which can move the gradients at and beside Au. In our tests it moved some heavy elements' by next to nothing, and Bi's in Bi₂Se₃ by over half.", "The gradients are those of the magnetic state, whose order, uneven filling of the orbitals or slight distortion can give a site a gradient or an asymmetry that the structure's symmetry forbids.", "The line was fitted to shifts from −1.47 to +2.45 mm/s, so one outside that range may be further off."], "caution": "The crystal's structure or ground state is in some doubt; see the notes after the results.", "structure": {"cell": {"a": 3.317, "c": 6.205}, "sites": [["Zr", "1a", 0, 0, 0], ["Ti", "1b", 0.5, 0.5, 0.296], ["Cu", "1b", 0.5, 0.5, 0.7546], ["Au", "1a", 0, 0, 0.5253]], "relaxed_in": "r²SCAN", "starting_structure": "a calculated one from the Alexandria database"}, "values": {"sites": {"Au": {"isomer_shift_mm_per_s": null, "quadrupole_splitting_mm_per_s": -1.75, "Vzz_1e21_V_per_m2": -16.5, "asymmetry": 0, "Vzz_axis": "along c (towards a neighbouring Zr)", "contact_hyperfine_field_T": null}}}, "ground_state": {"method": "r²SCAN", "program": "dft", "energy_above_hull_meV_per_atom": 66, "magnetic_order": "antiferromagnetic", "kind_of_order_is_decided_in_this_method": false}, "notes_on_the_results": {"notes": ["The parameters are for atoms at rest. Velocities are for the γ ray of 77.3 keV. The splitting has the sign of eQVzz, for the ground level's tabulated quadrupole moment Q of +547 mb (Stone, IAEA, INDC(NDS)-0833, 2021).", "At Au the isomer shift comes out as +5.07 mm/s.", "At Au the calculation gives a contact hyperfine field of zero.", "By Löwdin's projections in the DFT code, Au's d orbitals hold 9.59 electrons, and dxy + dx²−y² − (dxz + dyz)/2 − dz² is +0.04, with z along the axis of Vzz. These counts move charge from anions to cations, so they compare only between sites with like neighbours, and to about 0.03 electron. A positive imbalance makes Vzz more positive, but uneven p orbitals, which aren't counted, often outweigh it.", "The isomer shift is against a source in Pt, from the density at the nucleus by a straight line that is fitted to the measured shifts of 12 sites. It misses those by nearly a fifth of their range, so the shift isn't given as a value.", "The remaining notes are on the crystal's structure and ground state.", "The magnetic order is undecided, since the lowest states are too close to rank with confidence. Only some starts reach its moments, and DFT often gives such a metal moments that the real one lacks, so this one's may not be real."]}, "run_times": {"this_property": ["r²SCAN single point with electric field gradients (8 atoms, 3,087 k-points, spin-polarised): 3.1 min on 16 vCPUs (Intel Xeon).", "r²SCAN single point with electric field gradients on a coarser k-mesh as a check (8 atoms, 1,600 k-points, spin-polarised): 5.0 min on 4 vCPUs (Intel Xeon).", "r²SCAN single point (8 atoms, 1,568 k-points, spin-polarised): 66 s on 16 vCPUs (AMD EPYC).", "Together these used 87 vCPU-minutes."]}}